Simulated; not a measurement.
{"fragment": "SiH2CH3", "formula": "SiCH5", "covered_by": "I*, 10 in the cell, or 6.5 a nm²", "face": "TaSi₂(10-12)", "about": "Part of a network of reactions for the thermal atomic layer deposition of TaSi2 on itself. The slab was cut from the crystal at rev-vdW-DF2's lattice (a = 4.800, c = 6.586 Å), and is 7.6 Å thick, with its lowest 52% of atoms held and Si outermost. In rev-vdW-DF2 it had the lowest surface energy of 24 endings of 6 low-index faces that aren't polar, each in its smallest cell, at chemical potentials midway between those of the film's equilibria with its two neighbouring solids. In rev-vdW-DF2's tests of this slab with Cl, CO and an adatom, a finer k-mesh than the energies' moved an energy of adsorption by up to 0.009 eV (0.6%), a wider cell (where the site was the same) by 0.01 eV (0.7%), and more held layers by 0.06 eV (3.8%), where the percentages are of those energies' mean size.", "method": "Plane-wave PAW DFT in our DFT code. rev-vdW-DF2 made the structures and vibrations, from starts that learned potentials proposed, and r²SCAN+rVV10, optB88-vdW and RPBE are single points on those structures. optB88-vdW is close kin to rev-vdW-DF2, so their agreement shows little. RPBE has no dispersion, so it binds large fragments too weakly, to the slab and to each other. A star marks what is adsorbed. Energies are electronic, with no zero-point energy unless they say so. PET-MAD ran with D3 dispersion. The slab is Ta27Si60, with its lowest 45 atoms held, in a cell of 1.53 nm² by 25 Å, with a dipole correction. Its k-mesh is 2×2 shifted for structures and 3×3 shifted for energies, which are extrapolated from a Gaussian smearing of 0.2 eV. Each energy had a search for lower electronic states. rev-vdW-DF2's also tested for a magnet, and the other methods have spin only where it found one. In a bond or a structure the slab's atoms are marked (s) and the layer's (l), and z is from the slab's highest atom under the layer alone. Atoms count as bonded within 1.22 times the sum of their covalent radii plus 0.1 Å, and hollows of different stacking aren't told apart. Wavenumbers are with the slab held still, so by the reduced mass the stretch of a bond to one of its atoms is too low, by up to about half where that atom is much the lighter. The layer is held still too, so the stretch of a heavy atom's bond to one of its light atoms can be several times too low. The layer's copies are spectators, and whatever the equation names is added to them. Every structure has that same count, which stay whole on the slab but are arranged anew, and its energy is taken against the layer alone, as its own search arranged it, which needn't be the lowest way. What is added can squeeze the spectators into the rest of a small cell, which can cost more than on a wide face at this coverage. Only a metal atom that is added, bare or in a complex, may bond to spectators, and not if one of its ligands is their like. Any other bond to one counts as another species, and so as another step. Whether such a layer would form, or last at a process's temperature, isn't tested here.", "the_layer_alone_in_rev-vdW-DF2": {"copies_by_their_bonds": {"I to 1 Si and 1 Ta": 5, "I to 1 Si": 4, "I to 1 Ta": 1}, "it_rebuilds_the_face": "It moves atoms of the slab by up to about 0.8 Å."}, "known_errors": ["Against 9 binding energies of H, O and small molecules on Ru, Rh and Ir, derived from measurements, the mean absolute error was 0.33 eV (29% of the mean size) in rev-vdW-DF2, 0.49 (43%) in r²SCAN+rVV10, 0.33 (29%) in optB88-vdW and 0.29 (25%) in RPBE. In rev-vdW-DF2, all of them were too strong. RPBE's error is mostly that of NH₃ and two alkanes, which it binds too weakly or not at all. In rev-vdW-DF2, 7 differences between them of over 0.2 eV (0.61 on average) were 25% off, and 100% had the right sign. So rev-vdW-DF2 missed our pass mark (0.2 eV and 25%, with differences under 50% off and 85% right in sign). Trends between faces are barely tested. No measured case had a halogen, a precursor or a large ligand, or was on Mo or a compound.", "That check is of clean faces. Among spectators only two values were checked, water's binding among O on Ru and CO's barrier to burning among O on Rh (with 0.44 of a layer, against the measured 0.5), and the mean absolute error was 0.18 eV (20% of the mean size) in rev-vdW-DF2, 0.33 (37%) in r²SCAN+rVV10, 0.18 (21%) in optB88-vdW and 0.27 (30%) in RPBE. These are too few for a pass.", "A lower arrangement may exist. A fragment that is no step's reactant has seldom had such a start.", "Of 161 random states and tops on covered faces, a search twice as long from another seed found one lower by over 0.1 eV for 29 (18%), by 1.12 eV at most, and only a higher one for 25. It found one for 1 of the 2 that had none.", "In 14 random cases with no spin in the narrower cells, VASP's r²SCAN+rVV10 gave the saddles' heights over their two ends within 0.008 eV of this program's on average (1.0% of their mean size), and 0.04 eV at worst."], "search": "The learned potential PET-MAD relaxed 118 starts, and then 96 changes to the lowest. Some were set aside, as it bonded to a spectator (21 starts); a spectator rose out of contact with the slab (14 starts); two spectators came within bonding distance (14 starts); it broke up (1 start); one of the slab's atoms left its site (1 start). Another learned potential relaxed the lowest again. DFT relaxed 5 of the proposed structures.", "reaction": "CH4(g) + SiH4(g) → SiH2CH3* + 1.5 H2(g)", "its_energy_eV": {"covered": {"rev-vdW-DF2": 0.56, "r²SCAN+rVV10": 0.6, "optB88-vdW": 0.73, "RPBE": 1.95, "range": "1.39 eV, 145% of their mean size (0.17 eV without RPBE)", "signs": "agree"}, "clean": {"rev-vdW-DF2": -0.83, "r²SCAN+rVV10": -0.9, "optB88-vdW": -0.62, "RPBE": -0.04}}, "rise_from_the_clean_face_eV": {"rev-vdW-DF2": 1.39, "r²SCAN+rVV10": 1.5, "optB88-vdW": 1.35, "RPBE": 1.99, "range": "0.64 eV, 41% of their mean size (0.15 eV without RPBE)", "signs": "agree"}, "in_rev-vdW-DF2": {"bonded": "Si to 1 Si and 2 Ta; H to 1 Ta (×2)", "bonded_on_the_clean_face": "Si to 2 Si and 2 Ta; H to 1 Ta (×2)", "bonds_to_the_slab_Å": {"Si5–Si(s)": [2.21], "Si5–Ta(s)": [2.84, 2.92], "H6–Ta(s)": [1.92], "H7–Ta(s)": [2.01]}, "own_bonds_Å": {"C1–H2": 1.1, "C1–H3": 1.1, "C1–H4": 1.1, "C1–Si5": 1.88, "Si5–H6": 1.6, "Si5–H7": 1.59}, "bader_charge_e": "not given, as its basins were doubtful", "work_function_eV": {"the_layer_alone": 4.92, "with_it": 4.76}, "wavenumbers_cm-1": "133 156 193 203 216 323 438 544 687 769 789 1146 1213 1350 1380 1392 1543 1576 2947 3041 3049", "to_the_nearest_spectators_Å": ["H2–I(l) 3.12", "Si5–I(l) 3.42", "H6–I(l) 3.90"], "structure_Å": "C1 0.00 0.00 2.73; H2 -0.32 0.97 3.14; H3 0.99 -0.27 3.13; H4 -0.73 -0.78 2.98; Si5 0.15 0.11 0.86; H6 1.70 0.26 0.51; H7 -0.51 1.45 0.30; Ta(s) -1.17 1.08 -1.56; Ta(s) 1.88 -0.13 -1.37; Si(s) -0.55 -1.36 -0.64; I(l) -1.56 3.68 2.22; I(l) 2.25 2.54 2.04; I(l) 5.38 0.17 1.79"}, "doubts": ["Some of these results are doubtful; see the notes after them."], "notes_on_the_results": {"doubts": ["In rev-vdW-DF2 1 of 5 starts of SiH2CH3* didn't stay as they were. The lowest of those became SiHCH3* + H*, 0.22 eV below the given state, which may be short-lived."]}, "run_times": ["a search for a fragment's layers with the learned potential PET-MAD (103 atoms): 1,424 s on 16 vCPUs (AMD EPYC).", "anneals by molecular dynamics, and relaxations with a learned potential, and not DFT (97 atoms): 120 s on one shared H100.", "relaxations with a learned potential, and not DFT, 2 runs (97 to 104 atoms): 1 s each on one shared H100.", "rev-vdW-DF2 relaxation of a slab in our DFT code, 10 runs (97 to 104 atoms): 125 to 464 s each on 16 vCPUs (AMD EPYC, Intel Xeon).", "rev-vdW-DF2 single point on a slab in our DFT code, with a search for lower electronic states, 5 runs (97 to 104 atoms): 39 to 586 s each on 16 vCPUs (AMD EPYC, Intel Xeon).", "a search for a fragment's poses with the learned potential PET-MAD (94 atoms): 200 s on 16 vCPUs (AMD EPYC).", "a search for a fragment's poses among spectators with the learned potential PET-MAD (104 atoms): 1,141 s on 16 vCPUs (Intel Xeon).", "r²SCAN+rVV10 single point on a slab in our DFT code, with a search for lower electronic states, 2 runs (97 to 104 atoms): 289 to 321 s each on 16 vCPUs (AMD EPYC).", "optB88-vdW single point on a slab in our DFT code, with a search for lower electronic states, 2 runs (97 to 104 atoms): 98 to 102 s each on 16 vCPUs (AMD EPYC).", "RPBE single point on a slab in our DFT code, with a search for lower electronic states, 2 runs (97 to 104 atoms): 76 to 97 s each on 16 vCPUs (AMD EPYC).", "rev-vdW-DF2 force constants of an adsorbate by finite differences in our DFT code, 2 runs (104 atoms): 404 to 562 s each on 16 vCPUs (AMD EPYC)."]}